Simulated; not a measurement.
{"title": "A matched pair for the selective deposition of Al₂O₃: AlMe₂(OiPr), with no inhibitor, on oxidised TiN and on SiO₂", "precursor": "AlMe₂(OiPr) [isopropoxodimethylaluminium]", "series": ["Selective deposition: AlMe₂(OiPr) [isopropoxodimethylaluminium], with no inhibitor, on two surfaces. The first is each member in turn, and the second is amorphous SiO₂ with 4.1 OH per nm²", "Selective deposition: each precursor, with no inhibitor, on two surfaces. The first is TiN(111), with a full layer of O in the places of the next N, and H on one O in three, and the second is amorphous SiO₂ with 4.1 OH per nm²"], "method": "Plane-wave PAW DFT, on periodic slabs. Learned potentials quenched any glass and proposed the poses and paths, and r²SCAN+rVV10 refined the lowest, so it gives the structures, bond lengths and charges. The other functionals' energies are single points on those structures, with hybrids only where the slab has a gap. A lower pose or path may exist, and only a few sorts of first reaction were searched.", "known_errors": "Such calculations failed our test of whether they predict a measured selectivity. A kinetic rule, which we fixed beforehand, turned their energies into a call of growth on one surface, on the other, or with no selectivity. It was right for 22 of 50 published cases (44%), where always saying “no selectivity” is right for 25. Of the 25 selective cases it got 6 and had 3 backwards, and it called 9 of the other 25 selective. Where all the functionals agreed it was right for 19 of 38. On 24 further cases it got 11, as does that same guess. This tests the slabs, the energies and that rule together, and says nothing of any one energy's accuracy. The simpler comparisons of rates that are given here weren't tested themselves, and neither they nor the methods' agreement should be read as a forecast of whether or where a film grows. Each surface is one small, ideal patch, which is taken to stay as it is. A rate is that of the most reactive site that was found, however scarce, so a face with few such sites can seem as reactive as one with many. Steps, grain boundaries, dirt, later reactions, the precursor's decomposition in the gas and the growth of nuclei are left out, so a ratio of first steps' rates isn't a film's selectivity. This method's transition states missed our check against measurements: r²SCAN+rVV10 put 18 of 19, mostly of small molecules on silicon and metals, lower against the gas than experiments do, and was off by 0.38 eV on average (76% of their mean size, or 3.7 decades in a rate at 250 °C), and rev-vdW-DF2 by 0.30 eV (59%). A second check judged r²SCAN+rVV10's mean errors by pass marks that we fixed beforehand. Its measurements are mostly of small molecules, and its desorptions mostly of weakly bound ones, near 200 K. The 55 free-energy barriers to desorption from metals were 22% off, mostly too high, which passes, but is no better than guessing one value for all (rev-vdW-DF2 was 30% off, mostly too low, and misses). Without Au and Ag r²SCAN+rVV10's error is 32%, which would miss. The 31 on bare oxides and graphite were 18% off, which passes (rev-vdW-DF2 was 29% off, and misses). The 20 prefactors of desorption were 1.5 decades off, mostly too high, which only just passes, but is no better than guessing one value for all. The 16 free-energy barriers to a first reaction on metals were 26% off, mostly too low, which misses (rev-vdW-DF2 was 26% off, mostly too low, and misses). The 14 free-energy barriers to a layer's decomposition on metals were 51% off, mostly too high, which misses, and is no better than guessing one value for all (rev-vdW-DF2 was 50% off, and misses). The worst was four times too high, in a perfect layer that left its fragments no free site, and 3 more layers gave no value. The 10 chances that a precursor reacts at a collision were 4.2 decades off, too high in 8, which misses, and is no better than guessing one value for all (rev-vdW-DF2 was 4.0 decades off, too high in 8, and misses). About half of those references are our estimates from the dose that saturates a face, whereas the calculation is for its best site. The 12 chances that H₂ or CH₄ reacts at a collision with a metal were 1.6 decades off, too high in 12, which passes (rev-vdW-DF2 was 1.0 decades off, too high in 10, and passes). The 43 full layers' densities were 27% off, which misses. On metals the outcome was right for 42 of 43 molecules that react on heating, and 18 of 27 that leave whole, which misses. Another 5 of its slowest cases hadn't ended. No rate was checked for a precursor of Mo, Ru or Hf, on a native oxide, or for any precursor on a layer. Our oxidised TiN ends in a closed, ordered layer, in which each O is bonded to three Ti, with no terminal OH or open Ti. In r²SCAN+rVV10 at 250 °C, eight inhibitors reacted 3 to 26 decades more slowly on it than on our amorphous TiO₂, so a real, disordered oxide on TiN may be far more reactive. The SiO₂ slab isn't in its lowest form. The values here count from the slab as it was prepared, unless they say otherwise.", "definitions": "Energies are electronic ones, in eV, with no zero-point term. A binding energy, a top and a reaction energy count from the surface and the molecule apart, and are negative where they lie lower. A reaction's top is its highest saddle, or what stands in for one, and its products may lie higher still. Its barrier is that top above the whole molecule's bound state, as it's given. No barrier was searched between that state and the gas or a path's start, so the desorption barrier is taken as the binding's size. A reaction's values are those of the site where its path was followed, and its product may lie lower at another. A table of the fastest reaction's rates takes each method's own fastest at each temperature. A star marks what is bound to the surface, and ·H a molecule or ligand that has taken up a hydrogen.", "rates": {"about": "Rates are by transition-state theory, from each named method's energies on r²SCAN+rVV10's structures, with a value for each temperature. The spread is the range of the methods' logarithms. rev-vdW-DF2 and optB88-vdW are close kin, so their agreement shows little. Gases are ideal, with their translation, rigid rotation, symmetry number and spin. Calculated vibrations are r²SCAN+rVV10's harmonic ones, of the whole molecule and of the surface's light atoms that it engages. A small imaginary one counts as real, and any under 50 cm⁻¹ is raised to that. Estimated vibrations come from a rule of ours, which turns a gas's rigid motions into soft vibrations and is fitted to calculated ones, so their prefactors are only typical ones. On 919 calculated states, most of them outside that fit, it misses the free energy's thermal part by 12% on average (about 13-fold in a rate at 280 °C), and by far more with bulky ligands, so it's shifted to match a like calculated state where there is one. Every site is taken to cover 0.2 nm², to match the calculated one, to ignore its neighbours and to trap each molecule that strikes it while it's empty. Desorption follows from that by detailed balance. “At once” marks a constant over kT/h, about 10¹³ s⁻¹, where this theory fails and no spread is given. A reaction's rate is how fast an unreacted site is converted for good, if that were its only reaction. A product can fall back until its by-product leaves, or until a further step uses it up, which is assumed to take a second. Only the time that a site spends unreacted is counted, so a rate can exceed that step's. A reaction with no barrier, whose product lies below the bound molecule, is taken straight from the gas, with no wait as that molecule, so its rate is an upper limit. The rate includes the wait for a molecule, so it can't exceed the collisions, and methods that all reach that limit may still differ on the barrier. Tunnelling, other conformers and a weakly bound molecule's free gliding are left out, so the spread isn't the whole error. These are single steps on an ideal face, and not rates of growth.", "celsius": [150, 250, 350], "pressures_Pa": {"precursor": 10}}, "surfaces": {"oxidised TiN": {"is": "TiN(111), with a full layer of O in the places of the next N, and H on one O in three", "note": "The full, ordered layer is an idealised ending.", "work_function_eV": {"r²SCAN+rVV10": 3.53}}, "SiO₂": {"is": "amorphous SiO₂ with 4.1 OH per nm²", "note": "This is one patch of 1.5 nm² of one glass, whose sites differ from each other and from other patches'. It has strained small rings, and hollows about 5 Å deep.", "its_form_here": "These are the values of another form of the surface, 0.02 eV below the prepared one in r²SCAN+rVV10, to which it relaxed once a molecule was taken off.", "slab's_band_edges_from_the_vacuum_eV": {"r²SCAN+rVV10": {"highest_filled": -7.92, "lowest_empty": -1.73}, "HSE06-D3(BJ)": {"highest_filled": -8.86, "lowest_empty": -1.55}}}}, "precursor_on_the_clean_surfaces": {"SiO₂": {"cell": "1.45 nm², 101 atoms before the gas, 1×1 k-points and 540 eV", "whole_molecule": {"shortest_distances_Å": {"its Al to the face's O": 1.99, "its O to the face's H": 1.37}, "its_most_stretched_bond": "Al–O, by 5%", "bader_charge_of_the_bound_molecule_e": 0.12, "binding_energy_eV": {"r²SCAN+rVV10": -1.82, "rev-vdW-DF2": -1.62, "optB88-vdW": -1.93, "HSE06-D3(BJ)": -1.81, "ωB97M-V": -1.75, "spread": "0.31 eV (17%)"}, "vibrations": "calculated", "desorption": {"log10_prefactor_per_second_at_250_C": 20.6, "log10_rate_constant_per_second": {"r²SCAN+rVV10": [-0.5, 3.6, 6.3], "rev-vdW-DF2": [2.0, 5.5, 7.9], "optB88-vdW": [-1.8, 2.5, 5.4], "HSE06-D3(BJ)": [-0.4, 3.6, 6.3], "ωB97M-V": [0.4, 4.2, 6.9], "spread": [3.8, 3.0, 2.5]}}}, "fastest_reaction_by_r²SCAN+rVV10_at_250_C": {"equation": "O–H* + AlMe₂(OiPr) → O–AlMe₂* + iPrOH", "doubts": ["Some of these results are doubtful; see the notes after them."], "sort": "exchange of its OiPr with the face's O–H", "reaction_energy_with_the_by_product_in_the_gas_eV": {"r²SCAN+rVV10": -1.16, "rev-vdW-DF2": -0.99, "optB88-vdW": -1.08, "HSE06-D3(BJ)": -1.17, "ωB97M-V": -1.14, "spread": "0.18 eV (16%)"}, "desorption_barrier_of_the_by_product_eV": {"r²SCAN+rVV10": 0.92, "rev-vdW-DF2": 0.85, "optB88-vdW": 0.93, "HSE06-D3(BJ)": 0.87, "ωB97M-V": 0.87, "spread": "0.08 eV (9%)"}, "vibrations": "calculated", "notes_on_the_results": {"doubts": ["No barrier was found on the path to its product, so its rate is an upper limit."]}}, "other_reactions": [{"equation": "O–H* + AlMe₂(OiPr) → O–AlMe(OiPr)* + CH₄", "r²SCAN+rVV10": {"reaction_energy_with_the_by_product_in_the_gas_eV": -3.22}}, {"equation": "AlMe₂(OiPr) → AlC₄H₁₀O* + CH₃*", "r²SCAN+rVV10": {"reaction_energy_eV": -2.13}}]}}, "comparison": {"about": "These are calculated steps on ideal slabs, and no forecast of whether or where a film grows, even where the methods agree. A rule that we built on such steps called 22 of 50 published cases of selective deposition rightly (44%), where always saying “no selectivity” gets 25. What follows comes from the same states as the rates above. The precursor's uptake is how often an empty site gains it for at least a second. Where the bound molecule stays that long, every collision is assumed to count, less any that a calculated saddle before that state turns back. Otherwise it's the collisions times the chance of its likeliest reaction that leaves its central atom there. It has a range where a product can fall back or carry that atom off, or where the whole molecule, if it ignored its neighbours, would fill most sites but leaves within a second, as the further step that uses that state up takes a second or no time. Where r²SCAN+rVV10 has a by-product leave within that second, its calculated exit is the further step, and gives no range.", "log10_of_the_precursor's_uptake_on_oxidised TiN_over_that_on_SiO₂": {"r²SCAN+rVV10": [0.0, 0.0, 0.0], "rev-vdW-DF2": [0.0, 0.0, 0.0], "optB88-vdW": [0.0, 0.0, 0.0], "spread": [0.0, 0.0, 0.0]}, "at_250_C": "By r²SCAN+rVV10, on oxidised TiN the precursor is taken up by reacting (O–H* + AlMe₂(OiPr) → O–AlMe(OiPr)* + CH₄), at about 10^4 s⁻¹. On oxidised TiN part of that reaction's way has no calculated top, so the rate may be too high. On SiO₂ the precursor is taken up by reacting (O–H* + AlMe₂(OiPr) → O–AlMe₂* + iPrOH), at about 10^4 s⁻¹. On SiO₂ DFT didn't search for a barrier on the way to that path's start, so the rate may be too high. Its calculated uptake is within tenfold on the two by all 3 methods. It's over 1 s⁻¹ on both by all 3 methods."}, "run_times": {"about": "Measured hours of all the calculations that this pair draws on, most of which other records share. A card is a GPU.", "programs": ["dft", "dft", "PET-MAD-S 1.6.0", "simple-dftd3 1.7"], "r²SCAN+rVV10": {"core_hours": 448.54}, "rev-vdW-DF2": {"core_hours": 27.46}, "optB88-vdW": {"core_hours": 17.12}, "HSE06-D3(BJ)": {"core_hours": 10.38, "card_hours": 0.03}, "ωB97M-V": {"core_hours": 27.28, "card_hours": 0.06}, "searches, and other runs": {"core_hours": 202.92, "card_hours": 0.07}}}